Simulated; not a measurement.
{"formula": "KLiRuBr6", "space_group": "P312", "property": "electric field gradients and quadrupole couplings", "method": {"name": "r²SCAN+rVV10", "program": "dft", "known_error": "In our tests on 74 crystals, none a known magnet or with a U, 83 quadrupole couplings lay typically 10% from the measured ones, but small ones can be far off, and in four salts with nearly degenerate d orbitals Fe's Mössbauer splittings were mostly 1.6 to 3 times too large."}, "notes": ["The gradients are for atoms at rest. Vzz is the tensor's principal value of largest size. A coupling is the size of eQVzz/h, for the isotope's tabulated quadrupole moment Q (Stone, IAEA, INDC(NDS)-0833, 2021).", "The remaining notes are on the crystal's structure and ground state.", "Without a U, the gap in r²SCAN+rVV10 of a compound with moments on an open d shell can be several times too narrow.", "r²SCAN+rVV10 can choose the wrong magnetic order, or give one to a crystal that really has none."], "caution": "The crystal's structure or ground state is in some doubt; see the notes after the results.", "values": {"sites": {"K": {"Vzz_1e21_V_per_m2": -0.96, "asymmetry": 0.16, "isotope": "39K", "quadrupole_coupling_size_MHz": 1.39, "highest_NQR_line_MHz": 0.699}, "Li": {"Vzz_1e21_V_per_m2": 0.02, "asymmetry": 0.3, "isotope": "7Li", "quadrupole_coupling_size_MHz": 0.019, "highest_NQR_line_MHz": 0.01}, "Ru": {"Vzz_1e21_V_per_m2": 19.9, "asymmetry": 0.11, "isotope": "101Ru", "quadrupole_coupling_size_MHz": 221, "highest_NQR_line_MHz": 66.2}, "Br": {"Vzz_1e21_V_per_m2": 38.4, "asymmetry": 0.29, "Vzz_axis": "towards a neighbouring Ru", "isotope": "79Br", "quadrupole_coupling_size_MHz": 287, "highest_NQR_line_MHz": 145}}}, "structure": {"cell": {"a": 6.706, "c": 7.002}, "sites": [["K", "1a", 0, 0, 0], ["Li", "1d", "1/3", "2/3", 0.5], ["Ru", "1f", "2/3", "1/3", 0.5], ["Br", "6l", 0.3775, 0.0196, 0.707]], "relaxed_in": "r²SCAN+rVV10", "starting_structure": "a calculated one from the Alexandria database"}, "ground_state": {"method": "r²SCAN+rVV10", "program": "dft", "energy_above_hull_meV_per_atom": 51, "magnetic_order": "antiferromagnetic"}, "notes_on_the_results": {"notes": ["By Löwdin's projections, Br's p orbital along the axis of Vzz holds 1.59 electrons, and the two across it 1.93 each on average. These counts move charge from anions to cations, so they compare only between sites with like neighbours, and to about 0.03 electron. In our tests such counts followed large changes of a gradient, but not always those of about 10%.", "The gradients are those of the magnetic state, whose order, uneven filling of the orbitals or slight distortion can give a site a gradient or an asymmetry that the structure's symmetry forbids. Where it makes a site's atoms differ, the largest is given. Vzz runs from +36.3 to +38.4 at Br. An NQR line leaves out the hyperfine field of that order, which would split it.", "The remaining notes are on the crystal's structure and ground state.", "In its magnetic order, a distortion strains the crystal by up to 1.3% and shifts atoms by up to 0.08 Å, which is averaged out in the structure that is given.", "The ground state leaves out spin–orbit coupling, which is strong on Ru, and can change or remove the moments, and with them the order and any gap."]}, "run_times": {"this_property": ["r²SCAN+rVV10 single point with electric field gradients (18 atoms, 96 k-points, spin-polarised): 2.0 min on 16 vCPUs (Intel Xeon).", "r²SCAN+rVV10 single point (18 atoms, 96 k-points, spin-polarised): 1.8 min on 16 vCPUs (Intel Xeon).", "Together these used 61 vCPU-minutes."]}}